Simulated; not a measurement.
{"formula": "Hf3CoPd2Al3", "space_group": "P-62m", "property": "plasma frequency and Fermi velocity", "method": {"name": "r²SCAN", "program": "The DFT code and BoltzTraP2 26.3.1", "known_error": "In our tests on 28 metals, its plasma frequencies missed the measured ones by 13% in the median and were mostly too high, most of all in the magnets Fe and FeSn, at 1.7 and 2.6 times the measured."}, "notes": ["BoltzTraP2 interpolated the bands from 294 irreducible k-points. The sums over the Fermi surface are at 300 K, without spin–orbit coupling. The plasma frequency is Drude's, unscreened. All electrons are taken to have one mean free path λ, which isn't calculated. Correlations that make electrons heavier are left out.", "The remaining notes are on the crystal's structure and ground state.", "r²SCAN puts the magnetic metals Cr, Fe and Co too low in energy beside many of their compounds, so one that has been made can seem unstable, most of all where that element is among its competing phases."], "values": {"plasma_frequency_eV": 2.96, "rms_fermi_velocity_1e5_m_per_s": 2.78, "resistivity_times_mean_free_path_1e-16_ohm_m2": 19.3, "lowest_plasma_frequency_eV": 1.47, "highest_plasma_frequency_eV": 4.69, "resistivity_times_mean_free_path_along_best_axis_1e-16_ohm_m2": 9.18, "resistivity_times_mean_free_path_along_worst_axis_1e-16_ohm_m2": 43.1}, "structure": {"cell": {"a": 7.089, "c": 3.436}, "sites": [["Hf", "3f", 0.392, 0, 0], ["Co", "1a", 0, 0, 0], ["Pd", "2d", "1/3", "2/3", 0.5], ["Al", "3g", 0.7532, 0, 0.5]], "relaxed_in": "r²SCAN", "starting_structure": "a calculated one from the Open Quantum Materials Database"}, "ground_state": {"method": "r²SCAN", "program": "dft", "energy_above_hull_meV_per_atom": 31, "magnetic_order": "none"}, "notes_on_the_results": {"notes": ["The plasma frequency is 1.47 eV in the ab plane and 4.69 along c, with a root mean square of 2.96. On their own k-mesh, these sums have 0.72 states per eV and atom at the Fermi level.", "The resistivity times λ is 43.1 × 10⁻¹⁶ Ω m² in the ab plane and 9.18 along c, with a harmonic mean of 19.3."]}, "run_times": {"this_property": ["r²SCAN single point with band energies (9 atoms, 432 k-points, bands at 64 k-points): 24 s on 4 vCPUs (AMD EPYC).", "r²SCAN single point with band energies, 4 runs (9 atoms, 432 k-points): from 13 s (bands at 140 k-points) to 26 s (bands at 320 k-points) on 16 vCPUs (AMD EPYC), summing to 85 s.", "BoltzTraP2, band interpolation and Boltzmann transport, 3 runs (9 atoms, 6 bands): from 3 s (64 irreducible k-points) to 8 s (294 irreducible k-points) on 4 vCPUs (Intel Xeon), summing to 14 s.", "Together these used 25 vCPU-minutes."]}}